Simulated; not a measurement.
{"formula": "Na7H5O", "space_group": "Cmcm", "property": "Bader charges", "method": {"name": "r²SCAN, with Bader's analysis of the density", "program": "our DFT code", "known_error": "In our tests on over 100 crystals, our DFT code's and VASP's mean charges of an element differed by 0.01 e in the median, and by about 0.3 e at most, in perchlorates, where our DFT code's match a calculation with all the electrons."}, "notes": ["A Bader charge is not an oxidation state: in a salt it's usually smaller, and in an alloy it also counts how the atoms share the space.", "Our own script averages the atoms' charges, and gives any maximum of the density on a bond between two like atoms of a non-metal or metalloid to those atoms.", "The remaining notes are on the crystal's structure and ground state.", "The gap in r²SCAN is typically 20 to 30% too narrow, by our tests."], "values": {"mean_charges_e": {"Na": 0.82, "O": -1.64, "H": -0.82}, "mean_basin_volumes_Å3": {"Na": 9.8, "O": 23.8, "H": 17.8}}, "structure": {"cell": {"a": 3.346, "b": 11.198, "c": 19.392}, "sites": [["Na", "4c", 0, 0.4311, 0.25], ["Na", "8f", 0, 0.0923, 0.6144], ["Na", "8f", 0, 0.198, 0.1828], ["Na", "8f", 0, 0.3654, 0.5367], ["O", "4c", 0, 0.7961, 0.25], ["H", "4a", 0, 0, 0], ["H", "8f", 0, 0.2746, 0.0737], ["H", "8f", 0, 0.4577, 0.6493]], "relaxed_in": "r²SCAN", "starting_structure": "a calculated one from the Alexandria database"}, "ground_state": {"method": "r²SCAN", "program": "our DFT code", "energy_above_hull_meV_per_atom": 35, "magnetic_order": "none"}, "run_times": {"this_property": ["Our DFT code, r²SCAN single point with Bader charges (26 atoms, 160 k-points): 16 s on 16 vCPUs (Intel Xeon)."]}}